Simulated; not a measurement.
{"material": "amorphous SiO₂/largely crystalline HfO₂ with an oxide layer of Pa", "family": "dipole layers between amorphous silica and largely crystalline hafnia", "design": {"dopant": "Pa", "codopant": null, "share": 50}, "added_cations_1e14_per_cm2": {"Pa": 7.26}, "method": "Learned potentials made this structure. NEP89 quenched the two films, and PET-MAD relaxed them, and then, with every mass set to 25 u, melted the middle of the stack at 5000 K, held it at 3200 K for 4.5 ps, cooled it to 1400 K in 9 ps and then to 100 K, and relaxed it. r²SCAN at 500 eV (PAW, Γ point, dipole correction) then relaxed it for up to 12 steps, towards 0.12 eV/Å. Atoms tagged 0 stayed where the potentials put them, and those tagged 2 moved as one body. The undoped stacks' and crystalline oxides' values were calculated beforehand in the DFT code, with the same PAW files. A threshold shift is the vacuum step of a blank, which is the same stack with a layer of HfO₂, less this stack's.", "check_against_measurements": "This method missed its check: for six elements, differences between mean shifts were 0.32 V off, where 0.25 was allowed and predicting no change gives 0.44. That supports a large change's direction, and not its size. The other quantities are unchecked. No measured shift was compared for Pa.", "limits": "There is no silicon channel, gate metal or fixed charge, and the layer was put at the interface by hand. The potentials have no explicit long-range electrostatics. PET-MAD's energies favour large dipoles more than r²SCAN's do, so it probably exaggerates differences between layers. The slab's free faces can set its gap. The melt's height is fixed by an assumed volume for each oxide, which the added thickness mostly repeats.", "note": "This is one small glass. Its step scatters from glass to glass by 0.6 to 1.2 V, depending on the layer, so only the mean of many is a prediction. A state's shares are as the DFT code divides it among the atoms, and another division would give other shares.", "zero_of_the_shifts": "The blank only adds HfO₂ to HfO₂, which should shift nothing, yet its vacuum step lies 0.26 ± 0.05 V from that of the stack with no layer, for an unknown cause. So the zero of these shifts is unsure by about that much, and those from the blank were mostly more negative than the measured ones.", "threshold_shift_of_all_cells_V": {"mean": -0.263, "standard_error": 0.056, "cells": 127, "mean_from_the_stack_with_no_layer": 0.001}, "r2SCAN": {"vacuum_step_hafnia_less_silica_eV": -1.658, "slab_gap_eV": 2.873, "highest_filled_state_shares": {"O": 0.95, "Si": 0.0, "Hf": 0.05, "Pa": 0.0}, "lowest_empty_state_shares": {"O": 0.1, "Si": 0.0, "Hf": 0.0, "Pa": 0.9}, "threshold_shift_V": 0.707, "largest_force_left_eV_per_angstrom": 0.036, "dopants": {"Pa": {"effective_coordination_number": 5.68, "oxygen_bond_angstrom": 2.191, "share_of_its_oxygens_on_Si": 0.33, "share_of_its_oxygens_on_Hf": 0.3}}, "Si_O_Si_bridges": 43, "oxygens_on_one_Si": 10, "O_O_bonds": 0}, "structure_from_the_learned_potentials": {"cell_angstrom": [10.5, 10.5, 30.0], "elements": "O O O O Si O O Si O O O Si O O Si O O Si O O O O O O O O O O Si O Si O Si O O Si O Si O O O O Si O Si O O Si O O Si Si Si O O Si O O O O O Si Si O Si Si O Si Si Si O O O O O O O O O O Hf Hf Hf Hf Hf O Hf O O Hf Hf O O O O O O O O Hf O O O Hf Hf O Hf O O Hf Hf O Hf O O Hf O O O O O O Hf O O Hf Hf Hf O O Hf Hf Hf O Hf O O O O O O O O O Pa O O O O O O O O Pa O O Pa O O Pa O O O Pa O Pa O O Pa O O Pa", "tags": "0100001010110000100011001011011001110111011010101010100011111110001101102121212122212111221212222211221212211112222121111221121121112222111112211111111111111111111111111111", "positions_angstrom": [[1.927, 1.31, 7.871], [5.847, 4.921, 16.919], [3.949, 4.829, 6.1], [0.362, 1.265, 5.75], [1.901, 1.433, 6.238], [4.692, 8.739, 5.616], [7.499, 0.758, 15.913], [2.369, 4.428, 6.23], [7.757, 2.91, 12.674], [0.579, 6.617, 7.674], [0.465, 6.318, 12.267], [1.52, 8.275, 16.906], [9.398, 4.539, 7.451], [5.057, 4.369, 8.3], [8.849, 8.543, 6.296], [2.846, 0.21, 5.724], [1.094, 0.095, 12.5], [0.757, 1.27, 8.987], [10.086, 7.746, 5.574], [2.122, 8.178, 6.095], [10.313, 3.261, 12.113], [8.472, 5.196, 11.71], [7.41, 8.107, 5.663], [7.438, 3.297, 8.676], [5.216, 1.079, 12.482], [5.612, 6.641, 6.909], [4.389, 7.982, 9.77], [3.269, 6.653, 11.881], [5.364, 5.053, 6.87], [2.054, 4.398, 11.544], [9.287, 3.149, 13.343], [6.166, 9.104, 7.734], [8.04, 3.655, 7.199], [9.659, 1.946, 14.362], [0.144, 4.754, 9.768], [8.252, 7.312, 9.143], [9.86, 1.13, 8.183], [0.824, 9.74, 11.162], [4.487, 9.083, 12.045], [1.022, 2.409, 10.048], [2.357, 2.89, 5.676], [7.476, 8.382, 10.087], [7.139, 4.395, 12.19], [6.804, 4.389, 6.388], [0.748, 3.727, 10.887], [1.598, 4.3, 7.685], [1.967, 8.589, 11.1], [5.981, 8.136, 6.426], [8.564, 7.65, 12.424], [1.528, 5.65, 5.475], [5.523, 10.256, 11.567], [9.491, 1.085, 6.596], [6.466, 4.504, 9.26], [8.904, 10.156, 6.144], [3.611, 9.394, 7.922], [0.962, 7.053, 6.156], [0.629, 1.556, 16.521], [9.516, 6.926, 10.094], [7.28, 5.962, 8.973], [1.059, 10.412, 9.744], [6.203, 4.298, 10.843], [8.231, 8.928, 11.445], [3.519, 8.085, 11.171], [8.875, 8.168, 7.87], [4.966, 9.235, 8.813], [0.256, 5.11, 8.189], [6.43, 4.986, 13.502], [9.455, 6.479, 11.68], [3.306, 9.262, 6.322], [2.034, 5.751, 12.458], [5.331, 10.389, 9.929], [8.444, 2.309, 6.376], [2.466, 6.724, 24.463], [2.532, 0.38, 20.884], [2.462, 1.475, 24.466], [9.165, 4.51, 14.221], [5.964, 9.164, 24.522], [9.401, 2.906, 20.606], [4.211, 1.514, 22.512], [2.413, 8.111, 20.624], [9.465, 5.353, 22.991], [4.214, 2.768, 24.096], [0.715, 8.017, 24.093], [9.462, 4.343, 19.123], [7.713, 8.017, 24.093], [4.308, 3.246, 15.206], [0.743, 6.937, 20.363], [9.396, 0.39, 20.842], [7.713, 1.517, 22.511], [0.714, 2.766, 24.094], [0.672, 1.756, 20.419], [2.465, 9.165, 24.525], [8.203, 7.06, 15.725], [0.716, 4.238, 22.705], [0.71, 1.516, 22.51], [2.465, 3.916, 24.523], [9.463, 6.721, 24.464], [7.711, 6.767, 22.509], [5.021, 6.881, 15.124], [2.549, 9.61, 19.25], [5.962, 6.724, 24.463], [9.464, 3.912, 24.517], [0.751, 0.246, 19.089], [2.467, 0.103, 22.996], [9.407, 9.686, 19.13], [5.964, 1.475, 24.466], [5.964, 5.353, 22.992], [3.912, 2.864, 18.464], [9.463, 5.622, 20.836], [7.765, 7.014, 20.37], [4.192, 1.733, 20.35], [7.714, 9.49, 22.706], [5.964, 0.104, 22.996], [9.465, 9.161, 24.517], [5.965, 3.915, 24.52], [7.637, 1.782, 20.377], [4.212, 6.765, 22.506], [9.252, 4.126, 16.946], [5.996, 8.111, 20.629], [2.462, 2.891, 20.573], [7.743, 5.614, 18.883], [4.214, 4.238, 22.706], [4.214, 8.015, 24.093], [5.981, 5.613, 20.761], [4.214, 8.328, 18.879], [7.715, 2.768, 24.094], [5.974, 9.503, 19.148], [6.029, 4.458, 18.965], [4.214, 9.488, 22.707], [2.442, 5.59, 20.831], [2.368, 4.315, 19.1], [4.216, 6.934, 20.372], [9.466, 0.103, 22.994], [0.718, 9.489, 22.707], [2.465, 5.353, 22.993], [7.714, 4.24, 22.704], [7.733, 3.056, 18.686], [9.608, 8.14, 20.493], [5.857, 2.929, 20.375], [0.688, 5.556, 18.892], [4.147, 5.465, 18.922], [9.464, 1.471, 24.466], [0.713, 6.764, 22.509], [7.159, 3.019, 15.492], [3.006, 2.042, 16.566], [4.676, 0.764, 15.986], [6.125, 9.758, 14.437], [5.94, 0.377, 20.836], [7.767, 8.399, 18.837], [7.113, 9.983, 11.945], [2.448, 9.681, 17.087], [0.901, 8.207, 18.445], [2.367, 1.353, 14.733], [7.976, 9.146, 15.731], [2.879, 9.176, 14.433], [2.384, 4.179, 16.878], [4.357, 8.957, 15.667], [0.505, 8.516, 15.708], [0.63, 3.039, 18.804], [5.999, 1.483, 14.424], [6.02, 9.065, 17.013], [2.668, 7.155, 16.589], [7.676, 0.407, 18.914], [0.76, 10.473, 14.577], [9.273, 9.776, 14.218], [9.13, 2.035, 16.654], [9.384, 10.138, 17.106], [9.706, 9.511, 11.161], [7.525, 5.113, 15.504], [4.221, 0.328, 18.886], [2.391, 5.456, 14.003], [3.741, 5.368, 15.679]]}, "structure_after_r2SCAN": {"cell_angstrom": [10.5, 10.5, 30.0], "elements": "O O O O Si O O Si O O O Si O O Si O O Si O O O O O O O O O O Si O Si O Si O O Si O Si O O O O Si O Si O O Si O O Si Si Si O O Si O O O O O Si Si O Si Si O Si Si Si O O O O O O O O O O Hf Hf Hf Hf Hf O Hf O O Hf Hf O O O O O O O O Hf O O O Hf Hf O Hf O O Hf Hf O Hf O O Hf O O O O O O Hf O O Hf Hf Hf O O Hf Hf Hf O Hf O O O O O O O O O Pa O O O O O O O O Pa O O Pa O O Pa O O O Pa O Pa O O Pa O O Pa", "tags": "0100001010110000100011001011011001110111011010101010100011111110001101102121212122212111221212222211221212211112222121111221121121112222111112211111111111111111111111111111", "positions_angstrom": [[1.927, 1.31, 7.871], [5.724, 5.018, 16.751], [3.949, 4.829, 6.1], [0.362, 1.265, 5.75], [1.901, 1.433, 6.238], [4.692, 8.739, 5.616], [7.318, 0.895, 15.682], [2.369, 4.428, 6.23], [7.669, 2.962, 12.639], [0.579, 6.617, 7.674], [0.441, 6.313, 12.221], [1.365, 8.336, 16.741], [9.398, 4.539, 7.451], [5.057, 4.369, 8.3], [8.849, 8.543, 6.296], [2.846, 0.21, 5.724], [0.922, 0.119, 12.435], [0.757, 1.27, 8.987], [10.086, 7.746, 5.574], [2.122, 8.178, 6.095], [10.24, 3.258, 12.064], [8.434, 5.215, 11.623], [7.41, 8.107, 5.663], [7.438, 3.297, 8.676], [5.196, 1.147, 12.409], [5.612, 6.641, 6.909], [4.377, 7.989, 9.767], [3.232, 6.658, 11.807], [5.364, 5.053, 6.87], [2.033, 4.368, 11.558], [9.207, 3.201, 13.283], [6.166, 9.104, 7.734], [8.04, 3.655, 7.199], [9.55, 2.021, 14.338], [0.145, 4.745, 9.765], [8.235, 7.298, 9.114], [9.86, 1.13, 8.183], [0.75, 9.729, 11.097], [4.411, 9.128, 12.027], [1.03, 2.384, 10.069], [2.357, 2.89, 5.676], [7.42, 8.334, 10.06], [7.094, 4.458, 12.136], [6.804, 4.389, 6.388], [0.732, 3.71, 10.876], [1.598, 4.3, 7.685], [1.912, 8.596, 11.101], [5.981, 8.136, 6.426], [8.554, 7.652, 12.375], [1.528, 5.65, 5.475], [5.482, 10.277, 11.55], [9.491, 1.085, 6.596], [6.458, 4.506, 9.24], [8.904, 10.156, 6.144], [3.611, 9.394, 7.922], [0.962, 7.053, 6.156], [0.498, 1.56, 16.386], [9.517, 6.93, 10.046], [7.279, 5.949, 8.94], [1.053, 10.385, 9.693], [6.148, 4.325, 10.817], [8.178, 8.919, 11.393], [3.473, 8.11, 11.136], [8.875, 8.168, 7.87], [4.966, 9.235, 8.813], [0.256, 5.11, 8.189], [6.405, 5.069, 13.458], [9.438, 6.484, 11.622], [3.306, 9.262, 6.322], [2.006, 5.761, 12.4], [5.309, 10.405, 9.915], [8.444, 2.309, 6.376], [2.309, 6.828, 24.263], [2.371, 0.479, 20.679], [2.305, 1.579, 24.266], [9.122, 4.599, 14.107], [5.806, 9.268, 24.322], [9.256, 3.002, 20.43], [4.054, 1.618, 22.312], [2.266, 8.214, 20.448], [9.307, 5.457, 22.792], [4.057, 2.872, 23.896], [0.558, 8.12, 23.893], [9.338, 4.438, 18.966], [7.556, 8.121, 23.893], [4.248, 3.257, 15.108], [0.596, 7.039, 20.181], [9.225, 0.484, 20.638], [7.556, 1.621, 22.311], [0.557, 2.87, 23.894], [0.527, 1.838, 20.231], [2.307, 9.269, 24.325], [8.018, 7.2, 15.581], [0.558, 4.342, 22.505], [0.553, 1.62, 22.31], [2.307, 4.02, 24.323], [9.305, 6.825, 24.264], [7.554, 6.871, 22.309], [4.838, 7.02, 14.998], [2.396, 9.692, 19.069], [5.805, 6.828, 24.263], [9.307, 4.016, 24.317], [0.592, 0.313, 18.91], [2.309, 0.207, 22.797], [9.248, 9.779, 18.944], [5.806, 1.579, 24.266], [5.806, 5.457, 22.792], [3.664, 2.897, 18.314], [9.31, 5.729, 20.643], [7.618, 7.116, 20.171], [4.027, 1.82, 20.154], [7.556, 9.594, 22.506], [5.807, 0.208, 22.796], [9.307, 9.265, 24.317], [5.807, 4.019, 24.32], [7.483, 1.869, 20.184], [4.054, 6.869, 22.306], [9.168, 4.191, 16.796], [5.838, 8.204, 20.416], [2.294, 3.0, 20.439], [7.622, 5.71, 18.678], [4.056, 4.342, 22.506], [4.056, 8.119, 23.894], [5.838, 5.712, 20.55], [4.053, 8.403, 18.673], [7.557, 2.872, 23.894], [5.813, 9.593, 18.937], [5.908, 4.563, 18.778], [4.057, 9.592, 22.507], [2.304, 5.696, 20.628], [2.221, 4.396, 18.947], [4.064, 7.024, 20.168], [9.308, 0.207, 22.794], [0.56, 9.593, 22.507], [2.307, 5.457, 22.793], [7.556, 4.344, 22.504], [7.618, 3.137, 18.485], [9.461, 8.243, 20.298], [5.697, 3.019, 20.135], [0.544, 5.639, 18.721], [4.003, 5.538, 18.708], [9.307, 1.575, 24.266], [0.556, 6.868, 22.309], [7.152, 3.168, 15.412], [2.712, 2.103, 16.422], [4.437, 0.844, 15.833], [5.901, 9.858, 14.346], [5.795, 0.48, 20.627], [7.623, 8.494, 18.646], [7.053, 9.946, 11.921], [2.254, 9.778, 16.889], [0.768, 8.272, 18.28], [2.184, 1.531, 14.576], [7.755, 9.28, 15.537], [2.624, 9.34, 14.293], [2.277, 4.272, 16.709], [4.176, 9.066, 15.488], [0.304, 8.541, 15.581], [0.494, 3.104, 18.611], [5.733, 1.734, 14.383], [5.882, 9.179, 16.84], [2.561, 7.277, 16.416], [7.537, 0.52, 18.7], [0.618, 10.496, 14.484], [9.123, 9.877, 14.079], [8.942, 2.102, 16.55], [9.194, 10.26, 16.894], [9.635, 9.504, 11.044], [7.538, 5.226, 15.421], [4.059, 0.396, 18.698], [2.379, 5.503, 13.951], [3.686, 5.464, 15.634]]}, "run_times": ["melt and quench of 2 cells with the learned potential PET-MAD, 64 runs (172 atoms): 2,159 to 5,336 s each on 4 vCPUs (AMD EPYC, Intel Xeon).", "r²SCAN relaxation, 128 runs (172 atoms): 265 to 5,356 s each on 16 vCPUs (AMD EPYC, Intel Xeon).", "HSE06 single point, 4 runs (172 atoms): 489 to 1,378 s each on 16 vCPUs (AMD EPYC, Intel Xeon)."]}